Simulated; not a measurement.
{"formula": "Na2USiO6", "space_group": "I4_1/acd", "property": "effective masses", "method": {"name": "r²SCAN without spin–orbit coupling or phonons, as the bare bands' conductivity masses, averaged over each edge's carriers at 300 K", "program": "The DFT code and BoltzTraP2 26.3.1"}, "notes": ["A carrier's mass is the harmonic mean over directions.", "The distance to the next band is the least at one k-point, among the states within 0.1 eV of the edge.", "Values are capped at 50 mₑ. A heavier mass is only rough, and the interpolation's noise can make it far too light.", "In reality an actinide's 5f bands are much changed by spin–orbit coupling and by correlation, which are left out, so the figures for any edge that is made of them are only a rough guide.", "The remaining notes are on the crystal's structure and ground state.", "A real form can lie above another if it is made at high pressure or temperature. DFT can also misrank two forms, as r²SCAN puts rutile above anatase, and hcp Co above bcc.", "Where empty 5f levels set the gap, that in r²SCAN can be far narrower than a hybrid functional's, and we haven't tested it against measurement.", "With spin–orbit coupling a gap in r²SCAN is usually too narrow, so it needn't be nearer the real one than the gap without."], "caution": "Some of these results are doubtful; see the notes after them.", "structure": {"origin_choice": 2, "cell": {"a": 12.674, "c": 13.873}, "sites": [["Na", "8a", 0, 0.25, 0.375], ["Na", "8b", 0, 0.25, 0.125], ["Na", "16f", 0.1914, 0.4414, 0.125], ["U", "16c", 0, 0, 0], ["Si", "16e", 0.0894, 0, 0.25], ["O", "32g", 0.017, 0.0286, 0.1564], ["O", "32g", 0.0675, 0.1304, 0.4956], ["O", "32g", 0.1517, 0.0822, 0.9728]], "relaxed_in": "r²SCAN", "starting_structure": "a calculated one from the Materials Project"}, "values": {"electron_mass_mₑ": "over 50", "electron_masses_by_direction_mₑ": {"in the ab plane": "over 50", "along c": "over 50"}, "electron_density_of_states_mass_mₑ": 47, "effective_density_of_conduction_states_at_300_K_per_cm3": 8.1e+21, "conduction_bottom_at": "Γ", "distance_to_the_next_conduction_band_eV": 0.0, "hole_mass_mₑ": 7.3, "hole_masses_by_direction_mₑ": {"in the ab plane": 6.8, "along c": 8.4}, "hole_density_of_states_mass_mₑ": 8.4, "effective_density_of_valence_states_at_300_K_per_cm3": 6.1e+20, "valence_top_at": "Γ", "distance_to_the_next_valence_band_eV": 0.0}, "ground_state": {"method": "r²SCAN", "program": "dft", "energy_above_hull_meV_per_atom": 49, "magnetic_order": "none"}, "notes_on_the_results": {"notes": ["Electrons, whose edge lies at Γ: 1000 mₑ in the ab plane and 940 along c, with a harmonic mean of 990. Their density-of-states mass, with all bands and valleys, is 47.2 mₑ. Two bands meet at the edge, to within 5 meV.", "Two bands meet at the valence top, to within 5 meV.", "A check of the slopes at some points suggests that the interpolation makes the holes about 8% too heavy.", "The remaining notes are on the crystal's structure and ground state.", "Another structure of this formula, one built by analogy with a form of Na₂UGeO₆, in space group P4_2/m, lies 49 meV per atom below the crystal.", "The ground state's band edges weren't searched for again with spin–orbit coupling, so its gap with that may be too wide."], "on_the_method": {"known_error": "We have no test on bands as narrow as its electrons' and holes', whose masses depend strongly on the functional, and whose real carriers often hop as small polarons."}}, "run_times": {"this_property": ["r²SCAN single point with band energies, 8 runs (80 atoms, 2×2×2 k-mesh): from 11 s (bands at 1 k-point) to 2.7 min (bands at 160 k-points) on 16 vCPUs, summing to 13 min.", "BoltzTraP2, band interpolation and Boltzmann transport (80 atoms, 28 bands, 90 irreducible k-points): 5 s on 4 vCPUs (Intel Xeon).", "Together these used 3.5 vCPU-hours."]}}